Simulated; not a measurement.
{"material": "amorphous Y₂O₃", "defect": "Al in place of Y", "method": "These results are calculated by density functional theory, in the hybrid HSE06 unless a key names another functional. The film is modelled by 6 periodic cells, with no surface, which were chosen from 12 for a low energy and a wide gap. First the learned potential PET-MAD-S 1.6 quenched them from the melt at about 600 K/ps, with springs to keep hot anions from pairing. r²SCAN then aged each by keeping whichever of over 100 local disturbances lowered it, and r²SCAN+rVV10 relaxed it to zero stress. Plain r²SCAN then relaxed its atoms once more. Each site is a random Y atom of a cell. The film only relaxes about the defect, and isn't melted or annealed with it, so an impurity that was there during growth may be bonded otherwise. Our plane-wave PAW DFT code relaxed each charge at fixed volume and spin, first in r²SCAN (500 eV) from distorted starts and from the neighbouring charges' structures, and then in HSE06 (450 eV) from the best of those, at the k-point (¼, ¼, ¼), with Γ too for the band edges. Spin–orbit coupling and zero-point motion are left out. Charged cells have Kumagai and Oba's correction, and vertical levels that of Gake et al., both in our own code, with the film's dielectric constants from perturbation theory in r²SCAN, at Γ in one to three of its cells.", "known_error": "In our tests, mostly on vacancies, H and main-group guests in oxides and nitrides, a site's thermodynamic level in HSE06 moved by 0.05 eV in VASP at the same structures (root mean square), by 0.2 in a cell four times as large, and by 0.2 with 60% more starts, which moved a mean of six sites by 0.1. Most hardly moved, and a few by 1 eV or more. Those starts moved HSE06's vertical levels by 0.4 eV, and formation energies in both HSE06 and r²SCAN by 0.2, apart from two sites in Si₃N₄. Where we compared them, HSE06's gaps of such cells lay from about 1.5 eV under measured ones (SiO₂ and AlN) to about 1 over (Nb₂O₅), so whether a level near an edge is in a real film's gap isn't settled.", "check_against_measurements": "In HSE06, eleven vertical levels in amorphous oxides were 0.9 eV from measured absorption, photoemission and detrapping energies (root mean square), which misses our bar of 0.6, though an absorption also has the attraction that these leave out. The error in a change was 1.2 eV, against 2.1 for predicting none. HSE06's thermodynamic levels in two silicate glasses failed against redox potentials in melts: under 80% of pairs were in order, and changes were worse than predicting none. A melt compensates each charge and these cells don't, and the errors follow the defect's charge, by about 1 eV for each unit.", "definitions": "A level is the Fermi level at which two relaxed charges are equal in energy, whatever barrier lies between them. A vertical level keeps the atoms of its first charge, and has no attraction between electron and hole. Each method's edges are its own highest filled and lowest empty levels of the same cell with nothing added. They can be tail states, and they and the film's own traps can lie on the miscoordinated atoms that a fast quench leaves. U is the level at which a charge gains an electron less that at which it loses one. It is given only at sites where every carrier is on or beside the defect, and the spin on the Al changes in both steps with no bond between anions made or broken, so its mean needn't be the difference of the mean levels. A carrier counts as spread if under about half of it lies in a sphere of 15 atoms' volume. So small a cell can't hold a shallow, hydrogen-like state. A state with no unpaired electron is spin-restricted. Each method has its own state of each charge, which is the lowest that it found, except that one with a spread carrier has to be 0.7 eV lower to count, and one with a carrier trapped elsewhere 0.5 eV. Charges that weren't tried can be lower, as the film itself can trap further carriers. A bond is any contact within 0.45 Å of the covalent radii's sum that no third atom bridges at over 80°. Formation energies have the Fermi level at the method's own valence edge, and exchange atoms with fcc Al and hcp Y. They leave out what the glass itself gained, where undoing the defect shows a gain. If the Al held all the change, its formal valence would be the charge plus 3. An atom's spin or share is that in its Voronoi cell.", "charges_tried": ["+1", "0", "−1"], "site": "5 of 6", "place_angstrom": [0.21, 10.6, 7.73], "bonds_of_the_Y_that_was_there_in_r2scan": "O at 2.18, O at 2.20, O at 2.24, O at 2.29, O at 2.31, O at 2.42 Å", "the_host_cells_atoms_by_number_of_bonds_in_r2scan": {"O": {"3": 5, "4": 52, "5": 5, "6": 1}, "Y": {"5": 7, "6": 26, "7": 9}}, "structure_before_relaxing_made_from_the_r2scan_host": {"lattice_angstrom": [[11.606, -0.071, -0.115], [-0.07, 11.748, 0.019], [-0.113, 0.019, 11.492]], "positions_angstrom": {"O1": [10.02, 11.46, 0.29], "O2": [5.83, 6.68, 4.53], "O3": [5.12, 6.99, 0.14], "O4": [5.86, 2.16, 5.34], "O5": [7.75, 8.79, 0.05], "O6": [5.95, 8.96, 6.65], "O7": [10.16, 11.5, 8.87], "O8": [7.33, 9.49, 8.81], "O9": [3.07, 3.75, 8.38], "O10": [5.1, 6.6, 9.06], "O11": [9.35, 2.87, 2.49], "O12": [8.07, 8.99, 4.51], "O13": [7.64, 5.45, 11.16], "O14": [9.3, 3.18, 8.11], "O15": [1.24, 4.76, 2.59], "O16": [7.51, 0.63, 9.1], "O17": [7.93, 6.79, 2.24], "O18": [1.16, 11.25, 11.47], "O19": [6.03, 9.17, 2.44], "O20": [0.23, 3.73, 6.17], "O21": [3.71, 4.1, 11.32], "O22": [0.75, 6.33, 7.71], "O23": [4.55, 1.02, 8.85], "O24": [3.56, 6.6, 2.32], "O25": [1.36, 7.39, 4.32], "O26": [1.28, 2.33, 0.4], "O27": [5.48, 4.69, 6.63], "O28": [10.47, 6.17, 4.54], "O29": [8.05, 6.95, 6.63], "O30": [3.5, 7.1, 6.79], "O31": [1.9, 6.81, 10.3], "O32": [2.93, 2.12, 5.91], "O33": [4.46, 9.83, 8.83], "O34": [0.55, 2.98, 9.22], "O35": [1.55, 0.53, 8.9], "O36": [5.76, 4.65, 2.21], "O37": [11.71, 2.28, 3.41], "O38": [7.71, 11.38, 6.36], "O39": [3.32, 11.13, 2.91], "O40": [9.93, 2.49, 11.21], "O41": [8.01, 4.54, 4.17], "O42": [1.34, 8.44, 1.75], "O43": [7.36, 2.76, 0.34], "O44": [10.38, 8.77, 10.64], "O45": [3.64, 4.59, 4.29], "O46": [10.52, 8.72, 7.36], "O47": [6.99, 11.58, 0.38], "O48": [9.33, 1.84, 5.33], "O49": [1.23, 9.65, 5.9], "O50": [4.47, 11.13, 6.07], "O51": [4.02, 9.57, 11.51], "O52": [10.23, 5.37, 1.35], "O53": [5.89, 11.7, 3.49], "O54": [3.1, 2.28, 2.96], "O55": [11.45, 0.51, 6.31], "O56": [3.75, 8.88, 4.64], "O57": [10.14, 8.36, 1.98], "O58": [1.7, 9.36, 8.74], "O59": [6.21, 3.4, 9.33], "O60": [-1.37, 5.92, 9.82], "O61": [0.49, 11.15, 2.89], "O62": [3.98, 0.79, 0.1], "O63": [8.89, 11.62, 3.09], "Y64": [11.05, 4.48, 8.16], "Y65": [1.29, 2.04, 7.31], "Y66": [5.9, 6.76, 6.98], "Y67": [10.87, 0.44, 4.15], "Y68": [3.0, 7.7, 0.5], "Y69": [3.5, 4.34, 1.99], "Y70": [5.75, 9.66, 4.62], "Y71": [9.14, 1.1, 7.5], "Y72": [5.92, 11.11, 7.82], "Y73": [2.93, 10.94, 10.0], "Y74": [8.73, 1.19, 1.16], "Y75": [2.66, 2.59, 10.25], "Y76": [5.09, 10.95, 1.5], "Y77": [8.31, 9.07, 6.86], "Y78": [11.31, 3.44, 1.38], "Y79": [1.81, 3.44, 4.46], "Y80": [5.71, 8.55, 10.22], "Y81": [5.97, 1.46, 10.52], "Y82": [1.9, 9.57, 3.72], "Y83": [8.55, 10.51, 10.28], "Y84": [10.03, 3.69, 4.56], "Y85": [9.22, 7.06, 0.11], "Y86": [4.16, 0.9, 4.5], "Y87": [3.44, 6.72, 4.57], "Y88": [11.41, 0.99, 10.36], "Y89": [11.44, 9.84, 0.88], "Y90": [5.53, 5.09, 10.64], "Y91": [0.03, 6.72, 2.7], "Y92": [8.31, 6.74, 4.47], "Y93": [8.25, 9.46, 2.32], "Y94": [2.88, 5.96, 8.52], "Y95": [5.84, 4.29, 4.56], "Y96": [4.86, 2.85, 7.46], "Y97": [8.44, 3.7, 10.05], "Y98": [0.1, 7.53, 6.05], "Y99": [5.78, 7.0, 2.2], "Y100": [7.98, 4.49, 1.81], "Y101": [2.11, 0.73, 1.7], "Y102": [7.55, 0.89, 4.58], "Y103": [3.33, 9.3, 6.91], "Y104": [0.04, 7.68, 9.42], "Al105": [0.21, 10.6, 7.73]}}, "gap_in_hse06_ev": 5.01, "gap_in_r2scan_ev": 3.98, "levels": [{"charges": "+1/0", "above_valence_edge_in_hse06_ev": 0.86, "below_conduction_edge_in_hse06_ev": 4.15, "above_valence_edge_in_r2scan_ev": -0.23, "notes_on_hse06": ["Here a carrier lies mainly on the film's atoms beyond the defect's first neighbours at charge +1, in a trap that the film has anyway or that the defect made."]}, {"charges": "0/−1", "above_valence_edge_in_hse06_ev": 4.44, "below_conduction_edge_in_hse06_ev": 0.57, "above_valence_edge_in_r2scan_ev": 3.62, "notes_on_hse06": ["Here a carrier lies mainly on the film's atoms beyond the defect's first neighbours at charge −1, in a trap that the film has anyway or that the defect made."]}], "states_in_hse06": [{"charge": "+1", "unpaired_electrons": 1, "carriers": "some trapped elsewhere in the film", "lowest_of_the_charges_tried_at_fermi_levels": "below 0.86 eV", "formation_energy_in_r2scan_ev": 1.51, "correction_included_in_hse06_ev": 0.02, "bonds_of_the_added_Al": "O at 1.76, O at 1.78, O at 1.79, O at 1.80 Å", "atoms_with_most_spin": [{"atom": "O16", "spin": 0.74, "from_the_added_atom_angstrom": 5.6, "bonds": "Y at 2.26, Y at 2.34, Y at 2.38 Å"}, {"atom": "O59", "spin": 0.16, "from_the_added_atom_angstrom": 7.5, "bonds": "Y at 2.19, Y at 2.22, Y at 2.35, Y at 2.36 Å"}, {"atom": "O38", "spin": 0.11, "from_the_added_atom_angstrom": 4.4, "bonds": "Y at 2.16, Y at 2.31, Y at 2.37, Y at 2.39 Å"}], "other_minima": [{"uncorrected_energy_over_this_in_hse06_ev": 0.24, "unpaired_electrons": 1}, {"uncorrected_energy_over_this_in_hse06_ev": 0.55, "unpaired_electrons": 1, "carriers": "on or beside the defect"}], "unpaired_electrons_tried_in_either_method": [1], "starts": {"HSE06": 4, "r²SCAN": 12}, "largest_force_ev_per_angstrom": 0.039, "relaxed_positions_of_atoms_that_moved_over_0.15_angstrom": {"O1": [9.94, 11.3, 0.38], "O7": [9.99, 11.45, 9.01], "O8": [7.24, 9.83, 8.87], "O9": [4.02, 4.23, 8.9], "O10": [5.32, 6.85, 9.02], "O14": [10.29, 2.64, 8.47], "O16": [7.2, 1.43, 7.99], "O21": [4.24, 3.64, 11.54], "O22": [0.57, 6.66, 7.69], "O23": [4.57, 1.14, 9.1], "O27": [5.93, 4.7, 6.73], "O29": [8.12, 7.08, 6.7], "O31": [1.97, 7.22, 10.09], "O32": [2.55, 1.96, 5.88], "O33": [4.3, 9.93, 8.8], "O34": [1.39, 4.03, 8.75], "O35": [1.61, 1.17, 9.19], "O36": [5.79, 4.66, 2.4], "O40": [9.98, 2.32, 11.37], "O43": [7.46, 2.76, 0.53], "O46": [10.59, 9.08, 7.16], "O47": [6.84, 11.73, 0.34], "O49": [1.13, 9.7, 5.73], "O55": [11.4, 0.19, 6.43], "O58": [1.42, 9.97, 8.37], "O59": [6.65, 3.28, 9.46], "O60": [-1.66, 5.55, 9.85], "O62": [3.92, 0.7, 0.28], "Y64": [11.08, 4.69, 8.1], "Y65": [1.0, 2.08, 7.31], "Y71": [9.34, 0.98, 7.44], "Y72": [5.8, 11.22, 7.83], "Y73": [2.94, 11.22, 10.01], "Y75": [2.68, 2.86, 10.14], "Y77": [8.25, 9.2, 6.84], "Y81": [5.68, 1.8, 11.0], "Y83": [8.74, 10.19, 10.36], "Y85": [9.24, 6.9, 0.07], "Y90": [5.55, 5.14, 10.4], "Y93": [8.29, 9.29, 2.36], "Y94": [2.73, 5.94, 8.45], "Y96": [5.39, 2.9, 7.7], "Y97": [8.69, 3.7, 10.23], "Y98": [-0.07, 7.6, 5.88], "Y104": [0.25, 8.25, 9.21], "Al105": [0.25, 10.41, 7.09]}}, {"charge": "0", "unpaired_electrons": 0, "lowest_of_the_charges_tried_at_fermi_levels": "above 0.86 eV and below 4.44 eV", "formation_energy_in_r2scan_ev": 1.28, "bonds_of_the_added_Al": "O at 1.76, O at 1.79, O at 1.79, O at 1.80 Å", "other_minima": [{"uncorrected_energy_over_this_in_hse06_ev": 0.11, "unpaired_electrons": 0}], "unpaired_electrons_tried_in_either_method": [0], "starts": {"HSE06": 3, "r²SCAN": 12}, "largest_force_ev_per_angstrom": 0.009, "relaxed_positions_of_atoms_that_moved_over_0.15_angstrom": {"O7": [10.2, 11.34, 8.96], "O9": [3.96, 4.15, 8.83], "O10": [5.19, 6.76, 9.01], "O14": [10.19, 2.66, 8.47], "O21": [3.81, 4.18, 11.5], "O22": [0.56, 6.66, 7.7], "O23": [4.7, 1.04, 8.86], "O27": [5.9, 4.7, 6.68], "O31": [1.97, 7.29, 10.08], "O32": [2.56, 1.97, 5.92], "O34": [1.33, 4.04, 8.82], "O35": [1.64, 1.18, 9.2], "O40": [10.0, 2.36, 11.36], "O45": [3.61, 4.59, 4.45], "O46": [10.59, 9.07, 7.12], "O49": [1.11, 9.74, 5.7], "O55": [11.4, 0.22, 6.42], "O58": [1.45, 9.98, 8.33], "O59": [6.61, 3.32, 9.33], "O60": [-1.72, 5.57, 9.82], "Y64": [11.06, 4.71, 8.1], "Y65": [0.98, 2.08, 7.34], "Y71": [9.25, 0.89, 7.6], "Y73": [2.97, 11.21, 9.95], "Y75": [2.65, 2.91, 10.21], "Y85": [9.21, 6.94, 0.02], "Y90": [5.49, 5.09, 10.41], "Y94": [2.73, 5.97, 8.49], "Y96": [5.26, 2.94, 7.65], "Y97": [8.66, 3.68, 10.17], "Y98": [-0.04, 7.6, 5.88], "Y104": [0.22, 8.3, 9.2], "Al105": [0.23, 10.44, 7.1]}}, {"charge": "−1", "unpaired_electrons": 1, "carriers": "some trapped elsewhere in the film", "lowest_of_the_charges_tried_at_fermi_levels": "above 4.44 eV", "formation_energy_in_r2scan_ev": 4.9, "correction_included_in_hse06_ev": 0.16, "bonds_of_the_added_Al": "O at 1.76, O at 1.79, O at 1.80, O at 1.80 Å", "atoms_with_most_spin": [{"atom": "Y64", "spin": 0.23, "from_the_added_atom_angstrom": 5.9, "bonds": "O at 2.12, O at 2.17, O at 2.26, O at 2.29, O at 2.52 Å"}, {"atom": "Y84", "spin": 0.21, "from_the_added_atom_angstrom": 6.0, "bonds": "O at 2.16, O at 2.18, O at 2.25, O at 2.31, O at 2.51 Å"}], "other_minima": [{"uncorrected_energy_over_this_in_hse06_ev": 0.27, "unpaired_electrons": 1}], "unpaired_electrons_tried_in_either_method": [1], "starts": {"HSE06": 3, "r²SCAN": 18}, "largest_force_ev_per_angstrom": 0.035, "relaxed_positions_of_atoms_that_moved_over_0.15_angstrom": {"O7": [10.24, 11.25, 8.93], "O9": [4.05, 4.14, 8.86], "O10": [5.27, 6.79, 9.05], "O11": [9.45, 2.86, 2.64], "O13": [7.58, 5.38, 11.28], "O14": [10.66, 2.38, 8.52], "O16": [7.67, 0.57, 9.15], "O20": [0.2, 3.7, 6.01], "O21": [3.65, 4.4, 11.46], "O22": [0.56, 6.57, 7.7], "O23": [4.83, 1.06, 8.81], "O27": [5.82, 4.74, 6.64], "O31": [1.98, 7.25, 10.06], "O32": [2.55, 1.88, 5.83], "O34": [1.45, 3.99, 8.72], "O35": [1.75, 1.13, 9.21], "O37": [12.01, 1.93, 3.1], "O40": [10.0, 2.38, 11.35], "O43": [7.46, 2.68, 0.51], "O44": [10.43, 8.62, 10.6], "O45": [3.58, 4.58, 4.45], "O46": [10.6, 9.0, 7.12], "O48": [9.46, 1.72, 5.37], "O49": [1.15, 9.66, 5.75], "O55": [11.43, 0.15, 6.39], "O58": [1.44, 9.92, 8.37], "O59": [6.62, 3.36, 9.43], "O60": [-1.64, 5.5, 9.82], "O61": [0.44, 10.99, 2.87], "O62": [4.17, 0.83, 0.05], "Y65": [1.04, 2.02, 7.36], "Y71": [9.34, 0.89, 7.59], "Y73": [2.98, 11.2, 10.03], "Y75": [2.72, 2.88, 10.22], "Y81": [6.15, 1.42, 10.59], "Y84": [9.89, 3.74, 4.73], "Y90": [5.48, 5.13, 10.46], "Y94": [2.73, 5.89, 8.5], "Y96": [5.4, 2.96, 7.69], "Y97": [8.64, 3.74, 10.23], "Y98": [-0.04, 7.54, 5.9], "Y101": [1.97, 0.83, 1.8], "Y104": [0.21, 8.21, 9.2], "Al105": [0.23, 10.38, 7.12]}}]}